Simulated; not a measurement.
{"series": "ZrO2 with 1 uncompensated anion vacancy, in a cell of 32 formula units, as a (111) film", "what_changes": "the strain", "about": "These values are gathered from the members' own records, and the series may have further members that aren't given here. A pair of members is compared in the methods that have both. The methods disagree on it if two put it in opposite orders, each by more than any stated margin, and it's otherwise too close to tell if one is within that margin. Signs are counted likewise. A percentage is null where the mean size is within the margin. Agreement between methods doesn't show that they're right.", "quantities": [{"quantity": "the monoclinic (P2₁/c) phase's energy over that of the polar phase in the film's named orientation, in meV per formula unit"}, {"quantity": "the tetragonal (P4₂/nmc) phase's energy over that of the polar phase in the film's named orientation, in meV per formula unit"}, {"quantity": "the best-oriented polar phase's energy over that of the polar phase in the film's named orientation, in meV per formula unit"}, {"quantity": "the polar phase's gap, in eV", "methods_and_checks": ["DFT, from structures that the learned potential PET-MAD proposed. Each semilocal functional has its own relaxations, and any other method is a single point on those of r²SCAN+rVV10. A film is a bulk cell, strained from its own composition's stress-free polar phase. The gap counts a defect's level. The nearest checks against measurements follow. The HSE06 gap, against a film of Hf0.5Zr0.5O2: 6% too high on 1 value (mark 10%). This met our marks."], "agreement": {"margin": 0.03, "all methods": {"on_each_pair's_order": {"agree": 3, "disagree": 0}}}}, {"quantity": "the barrier to uniform reversal by the tetragonal structure, in meV per formula unit"}, {"quantity": "the barrier to uniform reversal across the cation planes, in meV per formula unit"}, {"quantity": "the barrier on the lowest free path found, in meV per formula unit"}, {"quantity": "the polarisation that reverses by the tetragonal structure, in μC/cm²", "methods_and_checks": ["DFT, from structures that the learned potential PET-MAD proposed. Each semilocal functional has its own relaxations, and any other method is a single point on those of r²SCAN+rVV10. A film is a bulk cell, strained from its own composition's stress-free polar phase. The nearest checks against measurements follow, for r²SCAN+rVV10. The polarisation by the tetragonal route, against spontaneous ones inferred from Y-doped HfO2 films: 12% off on 3 values (mark 20%). This met our marks. That polarisation, against √3 times the remanent one of (111) HfO2 films with Ce, Y or Zr: 2.1 times as large on 5 values (mark 20%); the changes are 46% off; 2 of 2 go the right way. This missed our marks. A remanent value counts only the part of a film that is polar and switches."], "agreement": {"margin": 0.3, "all methods": {"on_each_pair's_order": {"agree": 3, "disagree": 0}}}}, {"quantity": "the polarisation that reverses across the cation planes, in μC/cm²", "methods_and_checks": ["DFT, from structures that the learned potential PET-MAD proposed. Each semilocal functional has its own relaxations, and any other method is a single point on those of r²SCAN+rVV10. A film is a bulk cell, strained from its own composition's stress-free polar phase. The nearest checks against measurements follow, for r²SCAN+rVV10. The polarisation by the tetragonal route, against spontaneous ones inferred from Y-doped HfO2 films: 12% off on 3 values (mark 20%). This met our marks. That polarisation, against √3 times the remanent one of (111) HfO2 films with Ce, Y or Zr: 2.1 times as large on 5 values (mark 20%); the changes are 46% off; 2 of 2 go the right way. This missed our marks. A remanent value counts only the part of a film that is polar and switches."], "agreement": {"margin": 0.3, "all methods": {"on_each_pair's_order": {"agree": 3, "disagree": 0}}}}]}